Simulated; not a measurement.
{"film": "amorphous InGaZnO₄ of low density (5.24 g/cm³)", "defect": "one H in an oxygen vacancy", "method": "Plane-wave PAW DFT in VASP 6.6.1, with the potentials In_d, Ga_d_GW, Zn, O and H, at 450 eV, in a periodic amorphous cell of about 72 metal atoms, made self-consistent at the one k-point (¼, ¼, ¼). Each run begins with a rough one in PBEsol, which in a charged cell gives a BRMIX warning, as it starts from neutral atoms. Every run is a single point at a structure that r²SCAN relaxed in our DFT code, in a cell that a learned potential had quenched. A defect's structure is a minimum from a search about one site. It needn't be the lowest there, nor its charge the stable one. The cell has one defect for about 100 O, and a uniform background cancels any charge. Its O are matched to the perfect film's by the least movement, which also names any vacant site, and a distance from the defect is from the nearest of that site and its H. r²SCAN and LAK are meta-GGAs, and HSE06 is a screened hybrid. A quadrupole coupling, as NMR sees it, is C_Q = eQV_zz/h, where V_zz is the largest principal value in size of the electric field gradient at the nucleus, with the atoms at rest and no spin. η is that tensor's asymmetry, from 0 to 1, and near 1 the sign of C_Q means little. Q is 2.85783 for ²H, −25.58 for ¹⁷O, 772 for ¹¹⁵In, 107 for ⁷¹Ga and 122 for ⁶⁷Zn, in mb (Pyykkö, Mol. Phys. 116, 1328, 2018), the last good to 8%. The cores are frozen, so their polarisation is left out. The atoms described are any H, any hydroxyl's O, the nearest metal to any H on metal and, where electrons are trapped, the nearby metal or pair of metals whose spheres gain most s electrons in r²SCAN. Beside an H, those must also match the metals that hold the electrons in our DFT code. If that leaves no O or no metal, the most changed one is added, which is that within 4 Å whose 1s level the defect moves most, up or down. In, Ga and Zn count as bonded to O within 2.65, 2.35 and 2.5 Å, and to H within 2.45, 2.2 and 2.25, and H to O within 1.3.", "film's_making": "The film is modelled by 8 cubic, periodic and stoichiometric cells of 168 atoms, with no surface and no hydrogen of their own. A learned potential cooled each from a melt, at 10 K/ps from 1,900 to 700 K, in a swollen box that it then released, which left it less dense, with wider voids. r²SCAN relaxed the cells to zero pressure, though a cube keeps a shear stress of about 1 GPa, and aged them: it put a vacancy (neutral, and +2) or a proton at each O, or a hydride beside each metal atom, relaxed, undid that and relaxed again, and kept any form that was over 0.04 eV lower with no O–O or metal–metal bond. A wider search can still find lower ones. A sputtered or ALD film isn't made so, and its structure may differ.", "known_errors": "Against PySCF's r²SCAN with all electrons in 11 small molecules, the gradients at In, Ga and Zn were on average 10 to 12% too small with the usual potentials, and 2 to 4% with semicore ones, which free the next s and p shells. With either they were about 4% too small at O, and 3% too large at H. In four cells of amorphous InGaZnO₄, semicore potentials raised In's by 10%, Ga's by 9% and Zn's by 4%. No value here is corrected for that. In five defects' cells with the usual potentials, a cutoff of 600 eV or four k-points moved an element's in r²SCAN by under 1% on average. No larger cell was tried, and no second code has repeated a film.", "lab_check": "Against seven measured couplings of Zn, Ga and O in crystalline oxides and hydroxides, r²SCAN's median miss was 20%, which misses our bar of 15%, LAK's 20% and HSE06's 18%. r²SCAN's were 20 to 26% too small at three Ga, 43% at the one Zn, and up to 17% too large at three O. With semicore potentials, which we tried afterwards, its median miss was 18%. We found none at In or H, or in a film.", "series": "Quadrupole couplings: single H atoms in oxygen vacancies in amorphous InGaZnO₄ of low density (5.24 g/cm³)", "cell": {"name": "cell 6, site 159", "atoms_with_no_defect": "In24 Ga24 Zn24 O96", "side_Å": 13.49, "film's_density_g/cm³": 5.24}, "charge": "−1", "hydrogen_is": "H on metal", "metals_about_the_vacant_site_in_the_perfect_film": "In2Ga", "atoms_within_4_Å_of_the_defect_or_described_below,_by_their_numbers_in_this_cell,_xyz_in_Å": "the vacant site: 0.21 0.02 -0.14; H 167: 0.00 0.00 0.00; Ga 46: -1.11 -1.13 0.36; In 19: 2.07 0.33 0.98; In 9: 1.34 -0.49 -2.28; O 79: 2.33 -1.53 -0.13; O 115: 2.39 1.14 -1.12; O 76: -1.77 -0.74 2.01; O 154: -2.22 -1.40 -1.07; O 129: -0.30 -2.78 0.67; O 119: -0.14 0.73 -3.02; O 152: 1.22 -0.29 2.74; O 124: 0.42 -2.36 -2.06; Ga 44: 1.15 -2.97 -0.50; O 149: 1.77 2.49 1.32; In 5: 1.65 3.18 -0.74; Zn 60: -1.44 -2.26 -2.63; O 159: -0.31 3.60 -1.41; Ga 43: -1.78 3.40 -0.11; In 22: -0.56 0.09 3.82; In 17: -0.17 3.30 2.08; O 162: -3.02 2.35 -0.93", "about_this_form": ["Its H is bonded as at charge +1, and metals nearby trap the two further electrons. Except in Ga-rich films with no In, such forms nearly always lie over their site's form at +1 in HSE06, even with the Fermi level at the conduction edge.", "The film doesn't go back once this defect is undone, so its changes include a lasting rearrangement."], "nuclei": [{"nucleus": "²H of atom 167", "is": "an H on metal", "neighbours_(and_how_many_O_each_metal_has)": "Ga at 1.62 Å (3 O), In at 2.31 Å (5 O); nearest O at 2.78 and 2.79 Å", "C_Q_MHz": {"r²SCAN": 0.065, "LAK": 0.068, "HSE06": 0.066}, "η": {"r²SCAN": 0.05, "LAK": 0.05, "HSE06": 0.06}}, {"nucleus": "¹⁷O of atom 115", "is": "the most changed O within 4 Å", "neighbours_(and_how_many_O_each_metal_has)": "Ga at 1.93 Å (4 O), In at 2.20 Å (5 O), In at 2.26 Å (5 O), In at 2.28 Å (5 O)", "from_the_defect_Å": 2.64, "in_the_perfect_film": "Ga at 1.89 Å (5 O), In at 2.16 Å (5 O), In at 2.26 Å (5 O), In at 2.26 Å (6 O)", "moved_from_there_Å": 0.12, "in_the_perfect_film_in_r²SCAN": {"C_Q_MHz": -2.41, "η": 0.77}, "C_Q_MHz": {"r²SCAN": 2.24, "LAK": -2.21, "HSE06": 2.34}, "η": {"r²SCAN": 0.99, "LAK": 0.96, "HSE06": 0.91}}, {"nucleus": "⁷¹Ga of atom 46", "is": "the nearest metal to an H on metal", "neighbours": "O at 1.83, 1.83 and 1.87 Å; H at 1.62 Å; nearest metal Ga at 3.03 Å", "from_the_defect_Å": 1.62, "in_the_perfect_film": "O at 1.82, 1.83, 1.85 and 1.87 Å; nearest metal Ga at 3.04 Å", "moved_from_there_Å": 0.09, "in_the_perfect_film_in_r²SCAN": {"C_Q_MHz": 12.6, "η": 0.35}, "C_Q_MHz": {"r²SCAN": 9.9, "LAK": 9.8, "HSE06": 10.1}, "η": {"r²SCAN": 0.33, "LAK": 0.39, "HSE06": 0.41}}, {"nucleus": "¹¹⁵In of atom 17", "is": "a metal with a share of the trapped electrons", "neighbours": "O at 2.12, 2.15 and 2.23 Å; nearest metal Ga at 2.72 Å", "from_the_defect_Å": 3.9, "in_the_perfect_film": "O at 2.03, 2.04, 2.08, 2.18 and 2.47 Å; nearest metal Ga at 2.85 Å", "moved_from_there_Å": 2.01, "s_electrons_gained_in_r²SCAN": 0.14, "in_the_perfect_film_in_r²SCAN": {"C_Q_MHz": 226, "η": 0.64}, "C_Q_MHz": {"r²SCAN": -306, "LAK": -319, "HSE06": -328}, "η": {"r²SCAN": 0.74, "LAK": 0.68, "HSE06": 0.71}}], "other_atoms_within_4_Å": {"columns": "the atom (and its neighbours), its distance from the defect in Å, C_Q in MHz in the perfect film in r²SCAN, the same here in r²SCAN, LAK and HSE06, and η here in r²SCAN", "rows": ["In 19 (5 O and 1 H, was 6 O) 2.19 100 -164 -164 -173 0.62", "In 9 (5 O) 2.48 93 311 307 328 0.41", "O 79 (In3Ga, was In2Ga) 2.63 3.98 3.41 3.15 3.63 0.73", "O 76 (InGa2) 2.78 5.06 4.80 4.47 5.02 0.79", "O 154 (Ga2Zn) 2.84 5.35 5.35 4.93 5.54 0.64", "O 129 (InGa2) 2.88 4.88 5.12 4.70 5.34 0.18", "O 119 (In2Ga) 2.99 5.43 5.27 4.80 5.54 0.72", "O 152 (In3, was In4) 3.01 3.09 5.41 4.98 5.70 0.59", "O 124 (InGaZn) 3.06 5.18 5.12 4.81 5.25 0.12", "Ga 44 (4 O) 3.15 -18.2 -17.2 -17.1 -18.0 0.22", "O 149 (In3Zn) 3.27 -2.66 -0.82 -0.77 -0.92 0.28", "In 5 (5 O) 3.52 -124 169 167 178 0.90", "Zn 60 (4 O) 3.75 26.5 26.3 26.7 26.5 0.34", "O 159 (In2GaZn) 3.83 -4.23 -2.73 -2.58 -2.94 0.70", "Ga 43 (4 O) 3.84 -24.9 -26.0 -27.0 -27.0 0.63", "In 22 (6 O) 3.86 145 -142 -139 -151 0.42", "O 162 (InGaZn, was InGaZn2) 3.94 3.68 3.90 3.58 4.12 0.52"]}, "run_times": ["r²SCAN ground state, with core levels and field gradients, in VASP, 2 runs (168 atoms): 827 to 838 s each on 16 vCPUs (AMD EPYC, Intel Xeon).", "LAK ground state, with core levels and field gradients, in VASP (168 atoms): 1,057 s on 16 vCPUs (AMD EPYC).", "HSE06 ground state, with core levels and field gradients, in VASP (168 atoms): 3,246 s on 16 vCPUs (AMD EPYC)."]}